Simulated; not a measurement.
{"formula": "KInF3", "space_group": "C2/m", "property": "effective masses", "method": {"name": "r²SCAN without spin–orbit coupling or phonons, as the bare bands' conductivity masses, averaged over each edge's carriers at 300 K", "program": "The DFT code and BoltzTraP2 26.3.1", "known_error": "In our tests against HSE06 with spin–orbit coupling, r²SCAN's mean masses were 8% off for the electrons of 12 semiconductors and 13% off for the holes of nine, which were mostly too light."}, "notes": ["A carrier's mass is the harmonic mean over directions.", "The distance to the next band is the least at one k-point, among the states within 0.1 eV of the edge.", "Values are capped at 50 mₑ. A heavier mass is only rough, and the interpolation's noise can make it far too light.", "Coordinates of k are in the reciprocal axes of the conventional cell.", "The remaining notes are on the crystal's structure and ground state.", "The gap of a halide in r²SCAN is typically 25 to 35% too narrow, by our tests."], "structure": {"cell": {"a": 15.802, "b": 4.309, "c": 5.461, "beta": 96.04}, "sites": [["K", "4i", 0.1603, 0, 0.2985], ["In", "4i", 0.449, 0, 0.283], ["F", "4i", 0.0713, 0, 0.7805], ["F", "4i", 0.3226, 0, 0.373], ["F", "4i", 0.4183, 0, 0.9027]], "relaxed_in": "r²SCAN", "starting_structure": "a calculated one from the Alexandria database"}, "values": {"electron_mass_mₑ": 0.85, "electron_masses_by_direction_mₑ": {"at 2° from the normal to the ab plane": 0.53, "along b": 0.73, "at 2° from a": 3.8}, "electron_density_of_states_mass_mₑ": 1.1, "effective_density_of_conduction_states_at_300_K_per_cm3": 2.7e+19, "conduction_bottom_at": "zone-boundary point k = (0, 0, 0.5)", "distance_to_the_next_conduction_band_eV": 2.36, "hole_mass_mₑ": 2.3, "hole_masses_by_direction_mₑ": {"along b": 0.94, "along c": 4.3, "normal to the bc plane": "over 50"}, "hole_density_of_states_mass_mₑ": 4.7, "effective_density_of_valence_states_at_300_K_per_cm3": 2.5e+20, "valence_top_at": "zone-boundary point k = (0.5, 0.5, 0)", "distance_to_the_next_valence_band_eV": 2.68}, "ground_state": {"method": "r²SCAN", "program": "dft", "energy_above_hull_meV_per_atom": 23, "magnetic_order": "none"}, "notes_on_the_results": {"notes": ["Holes, whose edge lies at the zone-boundary point k = (0.5, 0.5, 0): 0.94 mₑ along b, 4.27 along c and 250 normal to the bc plane, with a harmonic mean of 2.30. Their density-of-states mass, with all bands and valleys, is 4.68 mₑ. At the edge's own wavevector, the next band lies 2.77 eV lower. Among the states within 0.1 eV of the edge, that vertical distance falls to about 2.68 eV."]}, "run_times": {"this_property": ["r²SCAN single point with band energies, 2 runs (10 atoms, 64 k-points): 10 s (bands at 1 k-point) and 12 s (bands at 86 k-points) on 4 vCPUs.", "r²SCAN single point with band energies, 4 runs (10 atoms, 64 k-points): from 7 s (bands at 320 k-points) to 9 s (bands at 259 k-points) on 16 vCPUs (AMD EPYC), summing to 32 s.", "BoltzTraP2, band interpolation and Boltzmann transport (10 atoms, 2 bands, 598 irreducible k-points): 7 s on 4 vCPUs (AMD EPYC).", "Together these used 10 vCPU-minutes."]}}